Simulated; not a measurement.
{"material": "amorphous Be₀.₉Ti₀.₁O₁.₁ on 4H-SiC", "family": "amorphous insulators on GaN and silicon carbide", "design": {"channel": "4H-SiC", "host": "Be", "guest": "Ti", "share": 0.1, "nitrogen": 0}, "what": "one cell of amorphous Be₀.₉Ti₀.₁O₁.₁", "formula": "Be61Ti7O75", "method": "Quenched from the melt with the learned potential PET-MAD, which also gave the vibrations, and relaxed with its cell in r²SCAN (our DFT code). The gap with vibrations is from one snapshot, so its difference from the gap at rest is noisy. A gap is at Γ. It passes over one filled level for every 20 anions, and up to as many empty ones that are spread over fewer than ten atoms. The optical permittivity is from r²SCAN in VASP.", "check_against_measurements": {"summary": "Barriers for holes were compared with 18 photoemission values from three groups, mostly of simple oxides on GaN. A change of insulator within one group's values was 0.63 eV off, against 1.03 eV for predicting no change, but among the metal oxides alone it was hardly better than predicting no change. Barriers for electrons failed the same check (1.6 eV off, no better than no change), and oxynitrides, the interface's own dipole and the other properties are unchecked.", "properties": {"barrier for holes": {"bar": "missed, with an error in a change of 0.63 eV, where 0.5 was allowed and predicting no change gives 1.03", "least_change_taken_as_resolved": "0.65 eV"}}, "failed": {"barrier for electrons": "an error in a change of 1.63 eV, against a bar of 0.50 and 1.60 for predicting no change"}}, "known_limit": "Against 12 measured cases on GaN and SiC, ten of this method's conduction edges were within about 0.8 eV, as often high as low. MgO's was about 3 eV too low, and that of an oxide of Al and Ti 1.5 eV too high. So a change in the barrier for electrons between insulators was no better than predicting none.", "caveats": ["By our own rule, a cell is partly crystallised if its cations' strongest Bragg peak is over half a perfect crystal's. Glassy ones have 0.15 to 0.4 of it, and some lie between.", "The hybrid's gaps of these glasses can miss those of real films by about 2 eV either way. Silica's is 9.9 eV against a measured 8.9 (Afanas'ev and Stesmans, 2000), and MgO's barriers on GaN are 2.3 eV for holes and 0.1 for electrons, against a measured 1.2 and 2.8 (Supardan and colleagues, 2019)."], "quench_ps": 15.3, "partly_crystallised": false, "density_g_cm3": 2.415, "optical_permittivity_zz": 2.789, "gap_ev": {"r2scan": 3.954, "hse06": 5.326, "dielectric_dependent_pbe0": 7.264, "dielectric_dependent_pbe0_with_vibrations": 6.759}, "cations": {"Be": {"anions_around": 3.361, "median_bond_angstrom": 1.572}, "Ti": {"anions_around": 5.143, "median_bond_angstrom": 1.88}}, "largest_force_left_ev_angstrom": 0.028, "structure_from_learned_potential": {"lattice_angstrom": [[11.29, 0.0, 0.0], [0.0, 11.29, 0.0], [0.0, 0.0, 11.29]], "sites_fractional": [["O", 0.9678, 0.553, 0.8979], ["O", 0.7182, 0.4831, 0.3979], ["Be", 0.0147, 0.2634, 0.7031], ["Be", 0.1339, 0.7928, 0.8052], ["O", 0.5149, 0.7889, 0.5279], ["O", 0.4036, 0.0043, 0.4227], ["Ti", 0.3769, 0.879, 0.5202], ["Be", 0.1829, 0.297, 0.5279], ["O", 0.6058, 0.8463, 0.8002], ["Be", 0.9697, 0.175, 0.9339], ["O", 0.7827, 0.1032, 0.1959], ["Ti", 0.7355, 0.7182, 0.3], ["O", 0.7991, 0.691, 0.457], ["Be", 0.4179, 0.8119, 0.1532], ["O", 0.4213, 0.1981, 0.3435], ["Be", 0.4721, 0.7092, 0.9548], ["Be", 0.4827, 0.0781, 0.3317], ["Be", 0.6497, 0.3524, 0.8046], ["Be", 0.4678, 0.8836, 0.7885], ["O", 0.0006, 0.7736, 0.7451], ["O", 0.7439, 0.291, 0.7247], ["Be", 0.5148, 0.4362, 0.5771], ["Be", 0.2276, 0.4673, 0.6666], ["O", 0.6443, 0.1426, 0.5705], ["O", 0.6711, 0.2451, 0.3569], ["O", 0.0795, 0.6942, 0.1554], ["Be", 0.2751, 0.1804, 0.8854], ["O", 0.585, 0.0545, 0.2513], ["Be", 0.681, 0.1923, 0.2237], ["O", 0.8252, 0.3023, 0.5098], ["Be", 0.9464, 0.2646, 0.4685], ["O", 0.0676, 0.0506, 0.4244], ["O", 0.0456, 0.2413, 0.5651], ["Be", 0.7392, 0.3524, 0.4105], ["O", 0.2492, 0.1645, 0.5243], ["Be", 0.2468, 0.9141, 0.1833], ["O", 0.9747, 0.2634, 0.3365], ["Be", 0.0921, 0.0329, 0.2908], ["O", 0.9658, 0.3122, 0.9758], ["Be", 0.0705, 0.9373, 0.5177], ["Be", 0.5471, 0.0242, 0.1216], ["Be", 0.2565, 0.4177, 0.887], ["Be", 0.116, 0.5629, 0.9093], ["Be", 0.9265, 0.9986, 0.3804], ["Be", 0.7233, 0.0078, 0.2842], ["O", 0.634, 0.2854, 0.1312], ["O", 0.4007, 0.9393, 0.6709], ["O", 0.1891, 0.3695, 0.4077], ["Be", 0.9174, 0.7566, 0.4852], ["O", 0.15, 0.9288, 0.8424], ["O", 0.4438, 0.936, 0.0967], ["Be", 0.187, 0.9726, 0.9642], ["Be", 0.2922, 0.7049, 0.3298], ["Be", 0.8214, 0.3717, 0.6376], ["Be", 0.4472, 0.6559, 0.5419], ["O", 0.9349, 0.8934, 0.486], ["O", 0.4497, 0.0236, 0.863], ["Ti", 0.1737, 0.7093, 0.5521], ["Be", 0.2996, 0.2149, 0.6579], ["O", 0.4066, 0.8111, 0.8934], ["O", 0.2123, 0.5422, 0.5547], ["Be", 0.9498, 0.7312, 0.1396], ["Ti", 0.0974, 0.3336, 0.2751], ["Be", 0.7247, 0.156, 0.6855], ["Ti", 0.8897, 0.4162, 0.873], ["Be", 0.632, 0.5244, 0.9592], ["Be", 0.2007, 0.1355, 0.118], ["O", 0.3303, 0.7135, 0.465], ["O", 0.9714, 0.9921, 0.2464], ["O", 0.4695, 0.704, 0.0898], ["O", 0.3179, 0.811, 0.2472], ["O", 0.8399, 0.0523, 0.6552], ["Be", 0.6331, 0.7732, 0.5924], ["O", 0.8526, 0.9052, 0.8643], ["Ti", 0.9319, 0.7307, 0.8723], ["O", 0.1956, 0.8817, 0.0621], ["Be", 0.9016, 0.0662, 0.154], ["Be", 0.1158, 0.7704, 0.0443], ["O", 0.4158, 0.6297, 0.6824], ["O", 0.5116, 0.5448, 0.495], ["O", 0.6357, 0.6567, 0.6756], ["Be", 0.6032, 0.2283, 0.0167], ["O", 0.9999, 0.1601, 0.7971], ["Be", 0.7599, 0.6048, 0.7021], ["O", 0.8031, 0.511, 0.6187], ["O", 0.8414, 0.6764, 0.1924], ["O", 0.5084, 0.321, 0.5117], ["Ti", 0.7363, 0.9387, 0.7582], ["O", 0.2382, 0.5238, 0.7942], ["O", 0.2354, 0.3367, 0.6495], ["O", 0.5588, 0.6217, 0.8828], ["O", 0.7947, 0.0458, 0.4197], ["O", 0.1235, 0.7032, 0.92], ["O", 0.596, 0.0932, 0.0184], ["O", 0.2093, 0.0442, 0.2228], ["O", 0.947, 0.0684, 0.0186], ["O", 0.531, 0.4257, 0.7265], ["Be", 0.7212, 0.1606, 0.459], ["O", 0.3329, 0.3061, 0.8742], ["Be", 0.1628, 0.0201, 0.7467], ["O", 0.2573, 0.1189, 0.7586], ["Be", 0.5343, 0.2153, 0.5893], ["Be", 0.3938, 0.0643, 0.7407], ["Be", 0.5123, 0.3041, 0.3716], ["O", 0.9584, 0.8173, 0.0269], ["O", 0.0308, 0.6874, 0.4974], ["O", 0.7287, 0.8711, 0.6042], ["O", 0.0582, 0.4595, 0.1862], ["Be", 0.577, 0.522, 0.3695], ["O", 0.5651, 0.2638, 0.8848], ["O", 0.9511, 0.3787, 0.7275], ["O", 0.5217, 0.4177, 0.2915], ["O", 0.0773, 0.0207, 0.638], ["O", 0.4398, 0.1957, 0.6909], ["Be", 0.6463, 0.7127, 0.8091], ["Be", 0.1136, 0.1176, 0.5354], ["O", 0.2173, 0.7389, 0.7072], ["Be", 0.5844, 0.4033, 0.1723], ["O", 0.217, 0.5891, 0.3153], ["Be", 0.4207, 0.9296, 0.963], ["O", 0.1968, 0.8732, 0.5099], ["Be", 0.3391, 0.1318, 0.4275], ["Be", 0.9632, 0.0631, 0.7062], ["Be", 0.9195, 0.9411, 0.9773], ["O", 0.7237, 0.8698, 0.2802], ["O", 0.7246, 0.4464, 0.8895], ["O", 0.5957, 0.5103, 0.0868], ["Be", 0.3009, 0.6401, 0.7462], ["Be", 0.1197, 0.5832, 0.2161], ["Be", 0.8138, 0.9633, 0.5387], ["O", 0.5874, 0.644, 0.2838], ["Be", 0.7785, 0.5577, 0.492], ["Be", 0.4563, 0.3033, 0.8], ["Be", 0.0841, 0.3715, 0.058], ["O", 0.785, 0.6769, 0.8197], ["Be", 0.5674, 0.1026, 0.8849], ["Be", 0.5259, 0.5725, 0.7393], ["O", 0.6683, 0.0781, 0.7924], ["Be", 0.5467, 0.6158, 0.1568], ["Be", 0.2178, 0.5035, 0.4237], ["O", 0.2291, 0.1033, 0.9881], ["O", 0.1636, 0.4497, 0.9788], ["O", 0.1426, 0.2582, 0.1369]]}, "structure_after_r2scan": {"lattice_angstrom": [[11.297, -0.244, 0.052], [-0.244, 11.28, 0.221], [0.052, 0.221, 11.261]], "sites_fractional": [["O", 0.9699, 0.5462, 0.8872], ["O", 0.7125, 0.4917, 0.4046], ["Be", 0.0143, 0.2601, 0.7028], ["Be", 0.1604, 0.7882, 0.8046], ["O", 0.5042, 0.7867, 0.5326], ["O", 0.3909, 0.9978, 0.433], ["Ti", 0.364, 0.8702, 0.5377], ["Be", 0.1893, 0.2978, 0.5295], ["O", 0.6137, 0.8507, 0.8105], ["Be", 0.9673, 0.1693, 0.9344], ["O", 0.7847, 0.1066, 0.1905], ["Ti", 0.732, 0.7224, 0.2952], ["O", 0.78, 0.705, 0.4606], ["Be", 0.4138, 0.7997, 0.1578], ["O", 0.4157, 0.1918, 0.343], ["Be", 0.4701, 0.7022, 0.9565], ["Be", 0.4745, 0.0703, 0.3365], ["Be", 0.6543, 0.3591, 0.8033], ["Be", 0.4749, 0.8873, 0.7937], ["O", 0.0313, 0.748, 0.7235], ["O", 0.7618, 0.3035, 0.7357], ["Be", 0.5081, 0.437, 0.5735], ["Be", 0.2166, 0.4648, 0.6677], ["O", 0.6521, 0.1632, 0.5703], ["O", 0.7037, 0.2549, 0.351], ["O", 0.0707, 0.687, 0.1433], ["Be", 0.2734, 0.1795, 0.8846], ["O", 0.5778, 0.0408, 0.2628], ["Be", 0.714, 0.2153, 0.2198], ["O", 0.8443, 0.3336, 0.5131], ["Be", 0.9537, 0.2761, 0.4747], ["O", 0.0691, 0.0543, 0.4263], ["O", 0.0507, 0.2425, 0.5677], ["Be", 0.7516, 0.3648, 0.4142], ["O", 0.2499, 0.1657, 0.5289], ["Be", 0.2475, 0.9084, 0.1849], ["O", 0.9758, 0.2622, 0.3422], ["Be", 0.0923, 0.0274, 0.2943], ["O", 0.9568, 0.3049, 0.9754], ["Be", 0.0625, 0.9401, 0.5248], ["Be", 0.5485, 0.0193, 0.1304], ["Be", 0.2558, 0.4119, 0.8868], ["Be", 0.1225, 0.5521, 0.9009], ["Be", 0.9222, 0.0048, 0.3811], ["Be", 0.7167, 0.0108, 0.2811], ["O", 0.648, 0.294, 0.1279], ["O", 0.4082, 0.9427, 0.6772], ["O", 0.192, 0.3728, 0.4083], ["Be", 0.9032, 0.7655, 0.4831], ["O", 0.1551, 0.9218, 0.8433], ["O", 0.4499, 0.9244, 0.0998], ["Be", 0.1901, 0.9678, 0.9639], ["Be", 0.2754, 0.7061, 0.3425], ["Be", 0.8397, 0.3906, 0.6375], ["Be", 0.4371, 0.6515, 0.5395], ["O", 0.926, 0.9004, 0.4929], ["O", 0.4553, 0.0225, 0.868], ["Ti", 0.1426, 0.7094, 0.5714], ["Be", 0.3051, 0.2162, 0.6582], ["O", 0.411, 0.8071, 0.8959], ["O", 0.1769, 0.5416, 0.5623], ["Be", 0.9434, 0.7257, 0.1218], ["Ti", 0.1017, 0.3283, 0.2767], ["Be", 0.7354, 0.1672, 0.6842], ["Ti", 0.8855, 0.4028, 0.8637], ["Be", 0.6358, 0.5272, 0.9584], ["Be", 0.1948, 0.1299, 0.1177], ["O", 0.3119, 0.7096, 0.4775], ["O", 0.9691, 0.9924, 0.2501], ["O", 0.4537, 0.6902, 0.0915], ["O", 0.3128, 0.8055, 0.2517], ["O", 0.8398, 0.0683, 0.6463], ["Be", 0.6286, 0.7769, 0.5861], ["O", 0.8935, 0.9365, 0.8203], ["Ti", 0.9496, 0.7128, 0.8566], ["O", 0.2027, 0.8732, 0.0613], ["Be", 0.8986, 0.0559, 0.1505], ["Be", 0.1406, 0.7522, 0.0416], ["O", 0.4157, 0.6086, 0.6794], ["O", 0.5025, 0.5461, 0.4885], ["O", 0.6365, 0.6626, 0.6771], ["Be", 0.6078, 0.23, 0.0202], ["O", 0.9987, 0.1595, 0.8002], ["Be", 0.7613, 0.6161, 0.7029], ["O", 0.8092, 0.5268, 0.6237], ["O", 0.8395, 0.6762, 0.1939], ["O", 0.4987, 0.3222, 0.5077], ["Ti", 0.7411, 0.9479, 0.7552], ["O", 0.2292, 0.5212, 0.7937], ["O", 0.2475, 0.3399, 0.6467], ["O", 0.5595, 0.6217, 0.8834], ["O", 0.789, 0.0472, 0.4165], ["O", 0.136, 0.6945, 0.918], ["O", 0.5977, 0.0953, 0.0255], ["O", 0.2078, 0.0346, 0.2214], ["O", 0.9445, 0.0556, 0.016], ["O", 0.5401, 0.423, 0.7224], ["Be", 0.7194, 0.1594, 0.4503], ["O", 0.3355, 0.3063, 0.8735], ["Be", 0.1617, 0.0183, 0.7468], ["O", 0.2603, 0.1167, 0.7607], ["Be", 0.5364, 0.2212, 0.5886], ["Be", 0.3974, 0.0642, 0.7456], ["Be", 0.4836, 0.3114, 0.371], ["O", 0.9382, 0.804, 0.9994], ["O", 0.0113, 0.6923, 0.4897], ["O", 0.717, 0.8846, 0.6048], ["O", 0.0571, 0.4513, 0.1832], ["Be", 0.5737, 0.5234, 0.3681], ["O", 0.5697, 0.2642, 0.8862], ["O", 0.9667, 0.3829, 0.7233], ["O", 0.5204, 0.4172, 0.2874], ["O", 0.0716, 0.0195, 0.6444], ["O", 0.4451, 0.1969, 0.6939], ["Be", 0.6483, 0.7176, 0.8095], ["Be", 0.1103, 0.1189, 0.5406], ["O", 0.2473, 0.7473, 0.7077], ["Be", 0.591, 0.4043, 0.1719], ["O", 0.1951, 0.5933, 0.3207], ["Be", 0.4262, 0.9222, 0.9672], ["O", 0.181, 0.869, 0.5189], ["Be", 0.3335, 0.1238, 0.4335], ["Be", 0.9532, 0.0456, 0.7267], ["Be", 0.9282, 0.9362, 0.9542], ["O", 0.7283, 0.874, 0.2675], ["O", 0.726, 0.4541, 0.8871], ["O", 0.5995, 0.5146, 0.0868], ["Be", 0.3058, 0.6343, 0.7428], ["Be", 0.1063, 0.5799, 0.2168], ["Be", 0.8096, 0.9735, 0.5387], ["O", 0.5836, 0.6462, 0.279], ["Be", 0.7714, 0.5684, 0.4966], ["Be", 0.4615, 0.3027, 0.8006], ["Be", 0.0773, 0.3629, 0.0596], ["O", 0.7925, 0.6922, 0.8141], ["Be", 0.5737, 0.1048, 0.8896], ["Be", 0.5298, 0.5687, 0.7371], ["O", 0.6757, 0.084, 0.7947], ["Be", 0.5397, 0.6104, 0.1562], ["Be", 0.1952, 0.5085, 0.4314], ["O", 0.2232, 0.1008, 0.9885], ["O", 0.1614, 0.4388, 0.9772], ["O", 0.1354, 0.2487, 0.1393]]}, "run_times": ["r²SCAN and HSE06 on the channel's crystal in our DFT code (8 atoms): 8 s on 16 vCPUs (Intel Xeon).", "melt, quench and vibrations of the glass with PET-MAD, 6 runs (143 atoms): 4,485 to 5,767 s each on 4 vCPUs (AMD EPYC).", "r²SCAN relaxation of the glass in our DFT code, 6 runs (143 atoms): 129 to 551 s each on 16 vCPUs (AMD EPYC, Intel Xeon).", "levels of the glass in our DFT code, once with HSE06 and twice with dielectric-dependent PBE0, 6 runs (143 atoms): 207 to 788 s each on 16 vCPUs (AMD EPYC, Intel Xeon).", "melt and quench of the insulator on the channel with PET-MAD, 10 runs (312 atoms): 1,276 to 2,235 s each on 16 vCPUs (AMD EPYC, Intel Xeon).", "r²SCAN relaxation of the stack in our DFT code, 10 runs (408 atoms): 140 to 283 s each on 16 vCPUs (AMD EPYC, Intel Xeon)."]}